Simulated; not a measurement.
{"material": "amorphous Ti₀.₆B₀.₄O₁.₃₁N₀.₃₃ on GaN", "family": "amorphous insulators on GaN and silicon carbide", "design": {"channel": "GaN", "host": "Ti", "guest": "B", "share": 0.4, "nitrogen": 0.2}, "what": "one periodic stack of amorphous Ti₀.₆B₀.₄O₁.₃₁N₀.₃₃ and GaN(0001), with two interfaces", "formula": "Ga120Ti28B19H18N137O68", "method": "Quenched from the melt with the learned potential PET-MAD, and partly relaxed in r²SCAN with the channel's inner planes held. The barriers use this stack's line-up, HSE06 edges for the channel, and dielectric-dependent PBE0 edges for the vibrating glass. The channel is two mirrored halves, whose backs are capped with hydrogen and face each other across a gap.", "check_against_measurements": {"summary": "Barriers for holes were compared with 18 photoemission values from three groups, mostly of simple oxides on GaN. A change of insulator within one group's values was 0.63 eV off, against 1.03 eV for predicting no change, but among the metal oxides alone it was hardly better than predicting no change. Barriers for electrons failed the same check (1.6 eV off, no better than no change), and oxynitrides, the interface's own dipole and the other properties are unchecked.", "properties": {"barrier for holes": {"bar": "missed, with an error in a change of 0.63 eV, where 0.5 was allowed and predicting no change gives 1.03", "least_change_taken_as_resolved": "0.65 eV"}}, "failed": {"barrier for electrons": "an error in a change of 1.63 eV, against a bar of 0.50 and 1.60 for predicting no change"}}, "known_limit": "Against 12 measured cases on GaN and SiC, ten of this method's conduction edges were within about 0.8 eV, as often high as low. MgO's was about 3 eV too low, and that of an oxide of Al and Ti 1.5 eV too high. So a change in the barrier for electrons between insulators was no better than predicting none.", "caveats": ["By our own rule, a cell is partly crystallised if its cations' strongest Bragg peak is over half a perfect crystal's. Glassy ones have 0.15 to 0.4 of it, and some lie between.", "The hybrid's gaps of these glasses can miss those of real films by about 2 eV either way. Silica's is 9.9 eV against a measured 8.9 (Afanas'ev and Stesmans, 2000), and MgO's barriers on GaN are 2.3 eV for holes and 0.1 for electrons, against a measured 1.2 and 2.8 (Supardan and colleagues, 2019)."], "against_photoemission": "This very pair wasn't compared. In the check's TiO₂ on GaN, the insulator's conduction edge over the channel's valence edge is 0.53 eV above one group's measured value, and the barrier for holes is 0.34 eV above one group's measured value. Nitrogen moves the valence edge, and this design may miss by another amount.", "quench_ps": 13.8, "partly_crystallised": false, "strongest_bragg_peak_of_the_cations": 0.291, "barriers_ev": {"electrons": 1.343, "holes": -0.172}, "r2scan_gap_at_one_k_point_ev": 1.633, "largest_force_left_ev_angstrom": 0.11, "structure_from_learned_potential": {"lattice_angstrom": [[9.567, 5.524, 0.0], [-9.567, 5.524, 0.0], [0.0, 0.0, 46.844]], "sites_fractional": [["Ga", 0.9979, 0.5074, 0.5996], ["Ga", 0.1692, 0.8369, 0.5985], ["Ga", 0.0015, 0.0037, 0.6025], ["Ga", 0.1586, 0.3315, 0.5968], ["Ga", 0.3247, 0.6629, 0.5981], ["Ga", 0.3222, 0.1626, 0.596], ["Ga", 0.4874, 0.5044, 0.5995], ["Ga", 0.6641, 0.8347, 0.5925], ["Ga", 0.4976, 0.0068, 0.5988], ["Ga", 0.6615, 0.3355, 0.598], ["Ga", 0.8325, 0.6796, 0.6011], ["Ga", 0.8275, 0.1701, 0.5981], ["N", 0.1639, 0.6689, 0.5843], ["N", 0.3325, 0.9999, 0.5831], ["N", 0.157, 0.1655, 0.5836], ["N", 0.3235, 0.4987, 0.5837], ["N", 0.495, 0.8341, 0.5868], ["N", 0.4934, 0.3372, 0.5871], ["N", 0.66, 0.6651, 0.5852], ["N", 0.8311, 0.0033, 0.5858], ["N", 0.664, 0.1716, 0.584], ["N", 0.8282, 0.5074, 0.5876], ["N", 0.0021, 0.8386, 0.5864], ["N", 0.9921, 0.3376, 0.5857], ["Ga", 0.1662, 0.6671, 0.5431], ["Ga", 0.333, 0.9993, 0.5426], ["Ga", 0.1647, 0.1658, 0.5429], ["Ga", 0.3321, 0.4995, 0.5427], ["Ga", 0.4977, 0.8335, 0.5431], ["Ga", 0.499, 0.3338, 0.5438], ["Ga", 0.6661, 0.6647, 0.543], ["Ga", 0.8356, 0.0022, 0.5432], ["Ga", 0.6663, 0.1671, 0.5429], ["Ga", 0.8332, 0.5015, 0.5443], ["Ga", 0.0009, 0.8347, 0.5443], ["Ga", 0.9991, 0.3344, 0.5435], ["N", 0.0, 0.5, 0.5299], ["N", 0.1667, 0.8333, 0.5299], ["N", 0.0, 0.0, 0.5299], ["N", 0.1667, 0.3333, 0.5299], ["N", 0.3333, 0.6667, 0.5299], ["N", 0.3333, 0.1667, 0.5299], ["N", 0.5, 0.5, 0.5299], ["N", 0.6667, 0.8333, 0.5299], ["N", 0.5, 0.0, 0.5299], ["N", 0.6667, 0.3333, 0.5299], ["N", 0.8333, 0.6667, 0.5299], ["N", 0.8333, 0.1667, 0.5299], ["Ga", 0.0, 0.5, 0.4881], ["Ga", 0.1667, 0.8333, 0.4881], ["Ga", 0.0, 0.0, 0.4881], ["Ga", 0.1667, 0.3333, 0.4881], ["Ga", 0.3333, 0.6667, 0.4881], ["Ga", 0.3333, 0.1667, 0.4881], ["Ga", 0.5, 0.5, 0.4881], ["Ga", 0.6667, 0.8333, 0.4881], ["Ga", 0.5, 0.0, 0.4881], ["Ga", 0.6667, 0.3333, 0.4881], ["Ga", 0.8333, 0.6667, 0.4881], ["Ga", 0.8333, 0.1667, 0.4881], ["N", 0.1667, 0.6667, 0.4744], ["N", 0.3333, 1.0, 0.4744], ["N", 0.1667, 0.1667, 0.4744], ["N", 0.3333, 0.5, 0.4744], ["N", 0.5, 0.8333, 0.4744], ["N", 0.5, 0.3333, 0.4744], ["N", 0.6667, 0.6667, 0.4744], ["N", 0.8333, 1.0, 0.4744], ["N", 0.6667, 0.1667, 0.4744], ["N", 0.8333, 0.5, 0.4744], ["N", 0.0, 0.8333, 0.4744], ["N", 1.0, 0.3333, 0.4744], ["Ga", 0.1667, 0.6667, 0.4326], ["Ga", 0.3333, 1.0, 0.4326], ["Ga", 0.1667, 0.1667, 0.4326], ["Ga", 0.3333, 0.5, 0.4326], ["Ga", 0.5, 0.8333, 0.4326], ["Ga", 0.5, 0.3333, 0.4326], ["Ga", 0.6667, 0.6667, 0.4326], ["Ga", 0.8333, 1.0, 0.4326], ["Ga", 0.6667, 0.1667, 0.4326], ["Ga", 0.8333, 0.5, 0.4326], ["Ga", 0.0, 0.8333, 0.4326], ["Ga", 1.0, 0.3333, 0.4326], ["N", 0.0, 0.5, 0.419], ["N", 0.1667, 0.8333, 0.419], ["N", 0.0, 0.0, 0.419], ["N", 0.1667, 0.3333, 0.419], ["N", 0.3333, 0.6667, 0.419], ["N", 0.3333, 0.1667, 0.419], ["N", 0.5, 0.5, 0.419], ["N", 0.6667, 0.8333, 0.419], ["N", 0.5, 0.0, 0.419], ["N", 0.6667, 0.3333, 0.419], ["N", 0.8333, 0.6667, 0.419], ["N", 0.8333, 0.1667, 0.419], ["Ga", 0.0, 0.5, 0.3772], ["Ga", 0.1667, 0.8333, 0.3772], ["Ga", 0.0, 0.0, 0.3772], ["Ga", 0.1667, 0.3333, 0.3772], ["Ga", 0.3333, 0.6667, 0.3772], ["Ga", 0.3333, 0.1667, 0.3772], ["Ga", 0.5, 0.5, 0.3772], ["Ga", 0.6667, 0.8333, 0.3772], ["Ga", 0.5, 0.0, 0.3772], ["Ga", 0.6667, 0.3333, 0.3772], ["Ga", 0.8333, 0.6667, 0.3772], ["Ga", 0.8333, 0.1667, 0.3772], ["N", 0.1667, 0.6667, 0.3635], ["N", 0.3333, 1.0, 0.3635], ["N", 0.1667, 0.1667, 0.3635], ["N", 0.3333, 0.5, 0.3635], ["N", 0.5, 0.8333, 0.3635], ["N", 0.5, 0.3333, 0.3635], ["N", 0.6667, 0.6667, 0.3635], ["N", 0.8333, 1.0, 0.3635], ["N", 0.6667, 0.1667, 0.3635], ["N", 0.8333, 0.5, 0.3635], ["N", 0.0, 0.8333, 0.3635], ["N", 1.0, 0.3333, 0.3635], ["H", 0.3333, 1.0, 0.3417], ["H", 0.1667, 0.1667, 0.3417], ["H", 0.3333, 0.5, 0.3417], ["H", 0.5, 0.8333, 0.3417], ["H", 0.6667, 0.6667, 0.3417], ["H", 0.6667, 0.1667, 0.3417], ["H", 0.8333, 0.5, 0.3417], ["H", 0.0, 0.8333, 0.3417], ["H", 1.0, 0.3333, 0.3417], ["Ga", 0.994, 0.4961, 0.0004], ["Ga", 0.1629, 0.8295, 0.002], ["Ga", 0.0039, 0.0017, 0.9977], ["Ga", 0.1617, 0.332, 0.9999], ["Ga", 0.3273, 0.6609, 0.0022], ["Ga", 0.3327, 0.1693, 0.0011], ["Ga", 0.4965, 0.4965, 0.9991], ["Ga", 0.6658, 0.8335, 0.0063], ["Ga", 0.4978, 0.0045, 0.9993], ["Ga", 0.6651, 0.3363, 0.999], ["Ga", 0.8346, 0.6647, 0.9985], ["Ga", 0.8281, 0.1671, 0.9986], ["N", 0.1615, 0.6619, 0.0155], ["N", 0.331, 0.0005, 0.0139], ["N", 0.1647, 0.167, 0.0141], ["N", 0.3317, 0.496, 0.0139], ["N", 0.4973, 0.8343, 0.0125], ["N", 0.4998, 0.334, 0.0141], ["N", 0.6661, 0.6657, 0.0124], ["N", 0.8344, 0.0012, 0.0122], ["N", 0.6631, 0.1674, 0.0137], ["N", 0.83, 0.4995, 0.0142], ["N", 0.9959, 0.8333, 0.013], ["N", 0.9957, 0.3304, 0.014], ["Ga", 0.1651, 0.6655, 0.0563], ["Ga", 0.3333, 0.0006, 0.0555], ["Ga", 0.1665, 0.1668, 0.0554], ["Ga", 0.333, 0.4983, 0.0555], ["Ga", 0.4983, 0.834, 0.056], ["Ga", 0.5005, 0.3332, 0.0554], ["Ga", 0.6669, 0.6645, 0.0556], ["Ga", 0.8361, 0.0027, 0.0554], ["Ga", 0.6666, 0.1675, 0.0551], ["Ga", 0.8329, 0.4996, 0.0554], ["Ga", 0.9991, 0.8335, 0.055], ["Ga", 0.9998, 0.3333, 0.0553], ["N", 0.0, 0.5, 0.0691], ["N", 0.1667, 0.8333, 0.0691], ["N", 0.0, 0.0, 0.0691], ["N", 0.1667, 0.3333, 0.0691], ["N", 0.3333, 0.6667, 0.0691], ["N", 0.3333, 0.1667, 0.0691], ["N", 0.5, 0.5, 0.0691], ["N", 0.6667, 0.8333, 0.0691], ["N", 0.5, 0.0, 0.0691], ["N", 0.6667, 0.3333, 0.0691], ["N", 0.8333, 0.6667, 0.0691], ["N", 0.8333, 0.1667, 0.0691], ["Ga", 0.0, 0.5, 0.1109], ["Ga", 0.1667, 0.8333, 0.1109], ["Ga", 0.0, 0.0, 0.1109], ["Ga", 0.1667, 0.3333, 0.1109], ["Ga", 0.3333, 0.6667, 0.1109], ["Ga", 0.3333, 0.1667, 0.1109], ["Ga", 0.5, 0.5, 0.1109], ["Ga", 0.6667, 0.8333, 0.1109], ["Ga", 0.5, 0.0, 0.1109], ["Ga", 0.6667, 0.3333, 0.1109], ["Ga", 0.8333, 0.6667, 0.1109], ["Ga", 0.8333, 0.1667, 0.1109], ["N", 0.1667, 0.6667, 0.1246], ["N", 0.3333, 1.0, 0.1246], ["N", 0.1667, 0.1667, 0.1246], ["N", 0.3333, 0.5, 0.1246], ["N", 0.5, 0.8333, 0.1246], ["N", 0.5, 0.3333, 0.1246], ["N", 0.6667, 0.6667, 0.1246], ["N", 0.8333, 1.0, 0.1246], ["N", 0.6667, 0.1667, 0.1246], ["N", 0.8333, 0.5, 0.1246], ["N", 0.0, 0.8333, 0.1246], ["N", 1.0, 0.3333, 0.1246], ["Ga", 0.1667, 0.6667, 0.1663], ["Ga", 0.3333, 1.0, 0.1663], ["Ga", 0.1667, 0.1667, 0.1663], ["Ga", 0.3333, 0.5, 0.1663], ["Ga", 0.5, 0.8333, 0.1663], ["Ga", 0.5, 0.3333, 0.1663], ["Ga", 0.6667, 0.6667, 0.1663], ["Ga", 0.8333, 1.0, 0.1663], ["Ga", 0.6667, 0.1667, 0.1663], ["Ga", 0.8333, 0.5, 0.1663], ["Ga", 0.0, 0.8333, 0.1663], ["Ga", 1.0, 0.3333, 0.1663], ["N", 0.0, 0.5, 0.18], ["N", 0.1667, 0.8333, 0.18], ["N", 0.0, 0.0, 0.18], ["N", 0.1667, 0.3333, 0.18], ["N", 0.3333, 0.6667, 0.18], ["N", 0.3333, 0.1667, 0.18], ["N", 0.5, 0.5, 0.18], ["N", 0.6667, 0.8333, 0.18], ["N", 0.5, 0.0, 0.18], ["N", 0.6667, 0.3333, 0.18], ["N", 0.8333, 0.6667, 0.18], ["N", 0.8333, 0.1667, 0.18], ["Ga", 0.0, 0.5, 0.2218], ["Ga", 0.1667, 0.8333, 0.2218], ["Ga", 0.0, 0.0, 0.2218], ["Ga", 0.1667, 0.3333, 0.2218], ["Ga", 0.3333, 0.6667, 0.2218], ["Ga", 0.3333, 0.1667, 0.2218], ["Ga", 0.5, 0.5, 0.2218], ["Ga", 0.6667, 0.8333, 0.2218], ["Ga", 0.5, 0.0, 0.2218], ["Ga", 0.6667, 0.3333, 0.2218], ["Ga", 0.8333, 0.6667, 0.2218], ["Ga", 0.8333, 0.1667, 0.2218], ["N", 0.1667, 0.6667, 0.2354], ["N", 0.3333, 1.0, 0.2354], ["N", 0.1667, 0.1667, 0.2354], ["N", 0.3333, 0.5, 0.2354], ["N", 0.5, 0.8333, 0.2354], ["N", 0.5, 0.3333, 0.2354], ["N", 0.6667, 0.6667, 0.2354], ["N", 0.8333, 1.0, 0.2354], ["N", 0.6667, 0.1667, 0.2354], ["N", 0.8333, 0.5, 0.2354], ["N", 0.0, 0.8333, 0.2354], ["N", 1.0, 0.3333, 0.2354], ["H", 0.3333, 1.0, 0.2572], ["H", 0.1667, 0.1667, 0.2572], ["H", 0.3333, 0.5, 0.2572], ["H", 0.5, 0.8333, 0.2572], ["H", 0.6667, 0.6667, 0.2572], ["H", 0.6667, 0.1667, 0.2572], ["H", 0.8333, 0.5, 0.2572], ["H", 0.0, 0.8333, 0.2572], ["H", 1.0, 0.3333, 0.2572], ["B", 0.9708, 0.1255, 0.8898], ["O", 0.3107, 0.0037, 0.6918], ["Ti", 0.9546, 0.312, 0.9393], ["O", 0.2981, 0.6274, 0.9639], ["B", 0.2283, 0.8217, 0.7957], ["O", 0.2084, 0.416, 0.8581], ["O", 0.229, 0.0151, 0.9152], ["O", 0.6274, 0.4822, 0.6642], ["N", 0.6782, 0.7386, 0.8597], ["O", 0.0958, 0.5457, 0.693], ["O", 0.6794, 0.554, 0.7288], ["Ti", 0.6216, 0.551, 0.8705], ["O", 0.9031, 0.9982, 0.8042], ["B", 0.9531, 0.2599, 0.7101], ["N", 0.5127, 0.4645, 0.77], ["O", 0.8175, 0.739, 0.637], ["O", 0.2952, 0.7305, 0.7953], ["Ti", 0.1632, 0.6649, 0.6611], ["Ti", 0.2664, 0.0704, 0.8179], ["O", 0.8175, 0.3216, 0.9165], ["O", 0.5125, 0.1968, 0.9127], ["Ti", 0.6632, 0.1017, 0.7312], ["O", 0.7737, 0.8473, 0.7566], ["N", 0.9134, 0.0384, 0.869], ["Ti", 0.3113, 0.9443, 0.9407], ["N", 0.3245, 0.3253, 0.914], ["B", 0.1044, 0.3646, 0.7734], ["O", 0.4133, 0.2434, 0.8117], ["O", 0.9863, 0.6061, 0.9077], ["O", 0.8659, 0.6189, 0.6898], ["N", 0.9582, 0.996, 0.6421], ["O", 0.5441, 0.7273, 0.779], ["O", 0.7742, 0.6381, 0.7896], ["N", 0.3281, 0.977, 0.7883], ["O", 0.4595, 0.942, 0.7355], ["O", 0.5677, 0.2106, 0.7384], ["N", 0.9253, 0.1995, 0.6814], ["O", 0.0939, 0.3222, 0.7179], ["O", 0.4492, 0.2449, 0.6671], ["B", 0.8596, 0.8591, 0.6531], ["O", 0.12, 0.4931, 0.9108], ["N", 0.7075, 0.0742, 0.7687], ["O", 0.026, 0.5557, 0.6378], ["O", 0.0492, 0.4456, 0.7652], ["Ti", 0.1722, 0.6483, 0.9458], ["O", 0.1008, 0.7847, 0.691], ["N", 0.0036, 0.232, 0.7849], ["O", 0.6721, 0.889, 0.825], ["O", 0.4026, 0.9559, 0.8774], ["Ti", 0.8482, 0.8988, 0.843], ["O", 0.7895, 0.3722, 0.7919], ["O", 0.4502, 0.5306, 0.6367], ["O", 0.1329, 0.3079, 0.9601], ["B", 0.0937, 0.7809, 0.7507], ["O", 0.3482, 0.2112, 0.7557], ["O", 0.9794, 0.6825, 0.735], ["N", 0.7881, 0.828, 0.6807], ["O", 0.029, 0.2105, 0.9109], ["Ti", 0.2733, 0.4491, 0.8962], ["O", 0.3328, 0.638, 0.739], ["Ti", 0.3363, 0.0191, 0.6526], ["Ti", 0.8665, 0.2843, 0.7708], ["O", 0.1791, 0.8435, 0.8244], ["Ti", 0.0685, 0.17, 0.6619], ["B", 0.3609, 0.2681, 0.6865], ["B", 0.807, 0.182, 0.6674], ["B", 0.3301, 0.459, 0.8437], ["O", 0.1526, 0.1393, 0.8012], ["O", 0.4624, 0.7623, 0.851], ["O", 0.4348, 0.4684, 0.8618], ["B", 0.2034, 0.9013, 0.7064], ["Ti", 0.3511, 0.7641, 0.8804], ["N", 0.1784, 0.8117, 0.9628], ["Ti", 0.7046, 0.6243, 0.6904], ["Ti", 0.8413, 0.5135, 0.9371], ["O", 0.296, 0.6235, 0.6379], ["O", 0.3326, 0.19, 0.9612], ["O", 0.6515, 0.3063, 0.6395], ["Ti", 0.456, 0.7961, 0.716], ["O", 0.8424, 0.643, 0.9593], ["O", 0.6445, 0.4967, 0.9075], ["N", 0.9839, 0.4882, 0.9593], ["Ti", 0.3539, 0.6203, 0.7822], ["B", 0.578, 0.3489, 0.658], ["O", 0.6849, 0.4791, 0.8436], ["N", 0.506, 0.0463, 0.6381], ["Ti", 0.7982, 0.5162, 0.8124], ["B", 0.6906, 0.8431, 0.6982], ["Ti", 0.3617, 0.0878, 0.8873], ["O", 0.7762, 0.1692, 0.6373], ["O", 0.4293, 0.3605, 0.7076], ["B", 0.0814, 0.5794, 0.895], ["O", 0.2758, 0.1032, 0.8558], ["N", 0.1933, 0.9067, 0.7363], ["B", 0.6369, 0.1633, 0.648], ["O", 0.9767, 0.8387, 0.841], ["O", 0.1648, 0.653, 0.8724], ["Ti", 0.6558, 0.2015, 0.9388], ["O", 0.3528, 0.4882, 0.815], ["O", 0.3484, 0.7639, 0.6869], ["N", 0.8073, 0.1769, 0.9589], ["N", 0.6646, 0.3502, 0.9578], ["Ti", 0.3716, 0.0454, 0.7527], ["O", 0.2534, 0.0923, 0.6314], ["O", 0.1052, 0.7513, 0.7779], ["O", 0.5839, 0.7118, 0.7077], ["Ti", 0.2135, 0.5043, 0.71], ["B", 0.0209, 0.1238, 0.7969], ["Ti", 0.5222, 0.356, 0.7395], ["O", 0.968, 0.6248, 0.8283], ["B", 0.5944, 0.7895, 0.846], ["Ti", 0.3542, 0.3322, 0.7873], ["O", 0.2162, 0.8329, 0.6377], ["Ti", 0.7174, 0.9254, 0.7841], ["O", 0.6628, 0.9472, 0.7064], ["O", 0.3145, 0.5032, 0.6785], ["O", 0.0397, 0.0278, 0.959], ["Ti", 0.6712, 0.6527, 0.7618], ["Ti", 0.4975, 0.3721, 0.9333], ["O", 0.3016, 0.7963, 0.9198], ["B", 0.9792, 0.6898, 0.7062], ["O", 0.6857, 0.1756, 0.6776], ["O", 0.3891, 0.6317, 0.8993], ["O", 0.2224, 0.1975, 0.683], ["O", 0.5028, 0.4877, 0.9604], ["B", 0.3548, 0.5486, 0.6511], ["O", 0.2439, 0.4134, 0.7692], ["O", 0.1307, 0.2989, 0.6351], ["N", 0.8473, 0.2538, 0.7286], ["B", 0.0388, 0.7657, 0.8321], ["O", 0.4929, 0.0287, 0.9594], ["Ti", 0.1798, 0.1825, 0.9419]]}, "structure_after_r2scan": {"lattice_angstrom": [[9.567, 5.524, 0.0], [-9.567, 5.524, 0.0], [0.0, 0.0, 46.844]], "sites_fractional": [["Ga", 0.003, 0.5072, 0.6004], ["Ga", 0.1756, 0.8366, 0.5994], ["Ga", 0.006, 0.0026, 0.6024], ["Ga", 0.1638, 0.331, 0.5973], ["Ga", 0.3292, 0.6615, 0.5989], ["Ga", 0.3263, 0.1617, 0.5968], ["Ga", 0.4941, 0.5046, 0.5993], ["Ga", 0.6681, 0.8335, 0.5934], ["Ga", 0.5031, 0.0068, 0.5994], ["Ga", 0.6671, 0.3348, 0.5986], ["Ga", 0.838, 0.6791, 0.6013], ["Ga", 0.8329, 0.1694, 0.5983], ["N", 0.1689, 0.6684, 0.5846], ["N", 0.3376, 0.9999, 0.5834], ["N", 0.1616, 0.1651, 0.5837], ["N", 0.3285, 0.4981, 0.5838], ["N", 0.4988, 0.8331, 0.5868], ["N", 0.4983, 0.3363, 0.5872], ["N", 0.6662, 0.6658, 0.5849], ["N", 0.8348, 0.0024, 0.5858], ["N", 0.6694, 0.1716, 0.5841], ["N", 0.8332, 0.5068, 0.5877], ["N", 0.0078, 0.8378, 0.5864], ["N", 0.9974, 0.3374, 0.5859], ["Ga", 0.1668, 0.6672, 0.5436], ["Ga", 0.3333, 0.9991, 0.543], ["Ga", 0.1652, 0.1658, 0.5431], ["Ga", 0.3324, 0.4995, 0.543], ["Ga", 0.4982, 0.8334, 0.5436], ["Ga", 0.4995, 0.3337, 0.5442], ["Ga", 0.6669, 0.6651, 0.5431], ["Ga", 0.8357, 0.0019, 0.5435], ["Ga", 0.6667, 0.1671, 0.5432], ["Ga", 0.8339, 0.5016, 0.5447], ["Ga", 0.0019, 0.8347, 0.5446], ["Ga", 0.9998, 0.3346, 0.5439], ["N", 0.0, 0.5, 0.5299], ["N", 0.1667, 0.8333, 0.5299], ["N", 0.0, 0.0, 0.5299], ["N", 0.1667, 0.3333, 0.5299], ["N", 0.3333, 0.6667, 0.5299], ["N", 0.3333, 0.1667, 0.5299], ["N", 0.5, 0.5, 0.5299], ["N", 0.6667, 0.8333, 0.5299], ["N", 0.5, 0.0, 0.5299], ["N", 0.6667, 0.3333, 0.5299], ["N", 0.8333, 0.6667, 0.5299], ["N", 0.8333, 0.1667, 0.5299], ["Ga", 0.0, 0.5, 0.4881], ["Ga", 0.1667, 0.8333, 0.4881], ["Ga", 0.0, 0.0, 0.4881], ["Ga", 0.1667, 0.3333, 0.4881], ["Ga", 0.3333, 0.6667, 0.4881], ["Ga", 0.3333, 0.1667, 0.4881], ["Ga", 0.5, 0.5, 0.4881], ["Ga", 0.6667, 0.8333, 0.4881], ["Ga", 0.5, 0.0, 0.4881], ["Ga", 0.6667, 0.3333, 0.4881], ["Ga", 0.8333, 0.6667, 0.4881], ["Ga", 0.8333, 0.1667, 0.4881], ["N", 0.1667, 0.6667, 0.4744], ["N", 0.3333, 1.0, 0.4744], ["N", 0.1667, 0.1667, 0.4744], ["N", 0.3333, 0.5, 0.4744], ["N", 0.5, 0.8333, 0.4744], ["N", 0.5, 0.3333, 0.4744], ["N", 0.6667, 0.6667, 0.4744], ["N", 0.8333, 1.0, 0.4744], ["N", 0.6667, 0.1667, 0.4744], ["N", 0.8333, 0.5, 0.4744], ["N", 0.0, 0.8333, 0.4744], ["N", 1.0, 0.3333, 0.4744], ["Ga", 0.1667, 0.6667, 0.4326], ["Ga", 0.3333, 1.0, 0.4326], ["Ga", 0.1667, 0.1667, 0.4326], ["Ga", 0.3333, 0.5, 0.4326], ["Ga", 0.5, 0.8333, 0.4326], ["Ga", 0.5, 0.3333, 0.4326], ["Ga", 0.6667, 0.6667, 0.4326], ["Ga", 0.8333, 1.0, 0.4326], ["Ga", 0.6667, 0.1667, 0.4326], ["Ga", 0.8333, 0.5, 0.4326], ["Ga", 0.0, 0.8333, 0.4326], ["Ga", 1.0, 0.3333, 0.4326], ["N", 0.0, 0.5, 0.419], ["N", 0.1667, 0.8333, 0.419], ["N", 0.0, 0.0, 0.419], ["N", 0.1667, 0.3333, 0.419], ["N", 0.3333, 0.6667, 0.419], ["N", 0.3333, 0.1667, 0.419], ["N", 0.5, 0.5, 0.419], ["N", 0.6667, 0.8333, 0.419], ["N", 0.5, 0.0, 0.419], ["N", 0.6667, 0.3333, 0.419], ["N", 0.8333, 0.6667, 0.419], ["N", 0.8333, 0.1667, 0.419], ["Ga", 0.0, 0.5, 0.3772], ["Ga", 0.1667, 0.8333, 0.3772], ["Ga", 0.0, 0.0, 0.3772], ["Ga", 0.1667, 0.3333, 0.3772], ["Ga", 0.3333, 0.6667, 0.3772], ["Ga", 0.3333, 0.1667, 0.3772], ["Ga", 0.5, 0.5, 0.3772], ["Ga", 0.6667, 0.8333, 0.3772], ["Ga", 0.5, 0.0, 0.3772], ["Ga", 0.6667, 0.3333, 0.3772], ["Ga", 0.8333, 0.6667, 0.3772], ["Ga", 0.8333, 0.1667, 0.3772], ["N", 0.1667, 0.6667, 0.3635], ["N", 0.3333, 1.0, 0.3635], ["N", 0.1667, 0.1667, 0.3635], ["N", 0.3333, 0.5, 0.3635], ["N", 0.5, 0.8333, 0.3635], ["N", 0.5, 0.3333, 0.3635], ["N", 0.6667, 0.6667, 0.3635], ["N", 0.8333, 1.0, 0.3635], ["N", 0.6667, 0.1667, 0.3635], ["N", 0.8333, 0.5, 0.3635], ["N", 0.0, 0.8333, 0.3635], ["N", 1.0, 0.3333, 0.3635], ["H", 0.3333, 1.0, 0.3417], ["H", 0.1667, 0.1667, 0.3417], ["H", 0.3333, 0.5, 0.3417], ["H", 0.5, 0.8333, 0.3417], ["H", 0.6667, 0.6667, 0.3417], ["H", 0.6667, 0.1667, 0.3417], ["H", 0.8333, 0.5, 0.3417], ["H", 0.0, 0.8333, 0.3417], ["H", 1.0, 0.3333, 0.3417], ["Ga", 0.9957, 0.4938, 0.9999], ["Ga", 0.166, 0.8284, 0.0009], ["Ga", 0.0079, 0.001, 0.9979], ["Ga", 0.1643, 0.3314, 0.9999], ["Ga", 0.3287, 0.6582, 0.0022], ["Ga", 0.3359, 0.1708, 0.0009], ["Ga", 0.5002, 0.4967, 0.9991], ["Ga", 0.6681, 0.8327, 0.0058], ["Ga", 0.5001, 0.0041, 0.9989], ["Ga", 0.6682, 0.336, 0.9992], ["Ga", 0.8377, 0.6633, 0.9979], ["Ga", 0.8306, 0.166, 0.9982], ["N", 0.1635, 0.6608, 0.0153], ["N", 0.3332, 0.0007, 0.0134], ["N", 0.1678, 0.1671, 0.0143], ["N", 0.3348, 0.4943, 0.0143], ["N", 0.499, 0.8333, 0.0123], ["N", 0.5032, 0.3344, 0.0144], ["N", 0.6699, 0.6659, 0.0125], ["N", 0.8372, 0.0002, 0.0122], ["N", 0.6654, 0.1664, 0.0136], ["N", 0.8332, 0.4992, 0.0143], ["N", 0.9992, 0.8318, 0.0129], ["N", 0.9977, 0.3288, 0.014], ["Ga", 0.165, 0.6654, 0.0559], ["Ga", 0.3333, 0.0005, 0.0551], ["Ga", 0.167, 0.1671, 0.0553], ["Ga", 0.3332, 0.4979, 0.0555], ["Ga", 0.4984, 0.8339, 0.0556], ["Ga", 0.5008, 0.3333, 0.0554], ["Ga", 0.6674, 0.6645, 0.0553], ["Ga", 0.8364, 0.0027, 0.0551], ["Ga", 0.6668, 0.1674, 0.0549], ["Ga", 0.8334, 0.4997, 0.0552], ["Ga", 0.9995, 0.8331, 0.0547], ["Ga", 1.0, 0.3333, 0.0551], ["N", 0.0, 0.5, 0.0691], ["N", 0.1667, 0.8333, 0.0691], ["N", 0.0, 0.0, 0.0691], ["N", 0.1667, 0.3333, 0.0691], ["N", 0.3333, 0.6667, 0.0691], ["N", 0.3333, 0.1667, 0.0691], ["N", 0.5, 0.5, 0.0691], ["N", 0.6667, 0.8333, 0.0691], ["N", 0.5, 0.0, 0.0691], ["N", 0.6667, 0.3333, 0.0691], ["N", 0.8333, 0.6667, 0.0691], ["N", 0.8333, 0.1667, 0.0691], ["Ga", 0.0, 0.5, 0.1109], ["Ga", 0.1667, 0.8333, 0.1109], ["Ga", 0.0, 0.0, 0.1109], ["Ga", 0.1667, 0.3333, 0.1109], ["Ga", 0.3333, 0.6667, 0.1109], ["Ga", 0.3333, 0.1667, 0.1109], ["Ga", 0.5, 0.5, 0.1109], ["Ga", 0.6667, 0.8333, 0.1109], ["Ga", 0.5, 0.0, 0.1109], ["Ga", 0.6667, 0.3333, 0.1109], ["Ga", 0.8333, 0.6667, 0.1109], ["Ga", 0.8333, 0.1667, 0.1109], ["N", 0.1667, 0.6667, 0.1246], ["N", 0.3333, 1.0, 0.1246], ["N", 0.1667, 0.1667, 0.1246], ["N", 0.3333, 0.5, 0.1246], ["N", 0.5, 0.8333, 0.1246], ["N", 0.5, 0.3333, 0.1246], ["N", 0.6667, 0.6667, 0.1246], ["N", 0.8333, 1.0, 0.1246], ["N", 0.6667, 0.1667, 0.1246], ["N", 0.8333, 0.5, 0.1246], ["N", 0.0, 0.8333, 0.1246], ["N", 1.0, 0.3333, 0.1246], ["Ga", 0.1667, 0.6667, 0.1663], ["Ga", 0.3333, 1.0, 0.1663], ["Ga", 0.1667, 0.1667, 0.1663], ["Ga", 0.3333, 0.5, 0.1663], ["Ga", 0.5, 0.8333, 0.1663], ["Ga", 0.5, 0.3333, 0.1663], ["Ga", 0.6667, 0.6667, 0.1663], ["Ga", 0.8333, 1.0, 0.1663], ["Ga", 0.6667, 0.1667, 0.1663], ["Ga", 0.8333, 0.5, 0.1663], ["Ga", 0.0, 0.8333, 0.1663], ["Ga", 1.0, 0.3333, 0.1663], ["N", 0.0, 0.5, 0.18], ["N", 0.1667, 0.8333, 0.18], ["N", 0.0, 0.0, 0.18], ["N", 0.1667, 0.3333, 0.18], ["N", 0.3333, 0.6667, 0.18], ["N", 0.3333, 0.1667, 0.18], ["N", 0.5, 0.5, 0.18], ["N", 0.6667, 0.8333, 0.18], ["N", 0.5, 0.0, 0.18], ["N", 0.6667, 0.3333, 0.18], ["N", 0.8333, 0.6667, 0.18], ["N", 0.8333, 0.1667, 0.18], ["Ga", 0.0, 0.5, 0.2218], ["Ga", 0.1667, 0.8333, 0.2218], ["Ga", 0.0, 0.0, 0.2218], ["Ga", 0.1667, 0.3333, 0.2218], ["Ga", 0.3333, 0.6667, 0.2218], ["Ga", 0.3333, 0.1667, 0.2218], ["Ga", 0.5, 0.5, 0.2218], ["Ga", 0.6667, 0.8333, 0.2218], ["Ga", 0.5, 0.0, 0.2218], ["Ga", 0.6667, 0.3333, 0.2218], ["Ga", 0.8333, 0.6667, 0.2218], ["Ga", 0.8333, 0.1667, 0.2218], ["N", 0.1667, 0.6667, 0.2354], ["N", 0.3333, 1.0, 0.2354], ["N", 0.1667, 0.1667, 0.2354], ["N", 0.3333, 0.5, 0.2354], ["N", 0.5, 0.8333, 0.2354], ["N", 0.5, 0.3333, 0.2354], ["N", 0.6667, 0.6667, 0.2354], ["N", 0.8333, 1.0, 0.2354], ["N", 0.6667, 0.1667, 0.2354], ["N", 0.8333, 0.5, 0.2354], ["N", 0.0, 0.8333, 0.2354], ["N", 1.0, 0.3333, 0.2354], ["H", 0.3333, 1.0, 0.2572], ["H", 0.1667, 0.1667, 0.2572], ["H", 0.3333, 0.5, 0.2572], ["H", 0.5, 0.8333, 0.2572], ["H", 0.6667, 0.6667, 0.2572], ["H", 0.6667, 0.1667, 0.2572], ["H", 0.8333, 0.5, 0.2572], ["H", 0.0, 0.8333, 0.2572], ["H", 1.0, 0.3333, 0.2572], ["B", 0.9863, 0.1106, 0.8898], ["O", 0.3316, 0.0027, 0.6923], ["Ti", 0.9568, 0.306, 0.9387], ["O", 0.2934, 0.6098, 0.9648], ["B", 0.2572, 0.8102, 0.7958], ["O", 0.241, 0.4132, 0.8577], ["O", 0.2478, 0.0109, 0.9162], ["O", 0.6409, 0.4805, 0.6646], ["N", 0.7042, 0.7282, 0.8602], ["O", 0.1125, 0.5406, 0.6927], ["O", 0.6958, 0.5475, 0.7281], ["Ti", 0.6527, 0.5443, 0.8707], ["O", 0.9297, 0.9821, 0.804], ["B", 0.9724, 0.2577, 0.7101], ["N", 0.547, 0.4502, 0.7716], ["O", 0.8272, 0.7373, 0.6373], ["O", 0.3253, 0.721, 0.7955], ["Ti", 0.1741, 0.6609, 0.6618], ["Ti", 0.2933, 0.0576, 0.8178], ["O", 0.821, 0.3177, 0.9163], ["O", 0.5259, 0.2078, 0.9126], ["Ti", 0.6879, 0.0931, 0.7322], ["O", 0.798, 0.8341, 0.756], ["N", 0.9391, 0.027, 0.8682], ["Ti", 0.3209, 0.9241, 0.9388], ["N", 0.3344, 0.3262, 0.9151], ["B", 0.1338, 0.3494, 0.7739], ["O", 0.4395, 0.2315, 0.8135], ["O", 0.0014, 0.5997, 0.9079], ["O", 0.888, 0.619, 0.69], ["N", 0.9697, 0.9966, 0.6419], ["O", 0.57, 0.7133, 0.7786], ["O", 0.8073, 0.6311, 0.7905], ["N", 0.3566, 0.966, 0.7889], ["O", 0.485, 0.9345, 0.7364], ["O", 0.5926, 0.2029, 0.739], ["N", 0.9405, 0.1998, 0.6811], ["O", 0.1139, 0.3205, 0.7172], ["O", 0.4597, 0.2434, 0.6668], ["B", 0.8753, 0.8596, 0.6534], ["O", 0.1247, 0.4771, 0.9102], ["N", 0.7356, 0.0633, 0.769], ["O", 0.035, 0.5546, 0.6383], ["O", 0.0794, 0.4337, 0.7677], ["Ti", 0.1691, 0.6329, 0.9462], ["O", 0.1228, 0.7825, 0.6916], ["N", 0.0323, 0.2158, 0.7845], ["O", 0.6989, 0.8725, 0.8247], ["O", 0.4306, 0.9533, 0.8838], ["Ti", 0.8777, 0.8843, 0.8426], ["O", 0.8159, 0.3573, 0.7932], ["O", 0.4718, 0.5436, 0.6361], ["O", 0.1333, 0.3027, 0.9606], ["B", 0.1186, 0.7745, 0.7513], ["O", 0.3754, 0.2022, 0.7568], ["O", 0.0004, 0.6813, 0.7356], ["N", 0.8147, 0.8301, 0.6819], ["O", 0.036, 0.1947, 0.9114], ["Ti", 0.283, 0.4454, 0.8964], ["O", 0.3553, 0.6287, 0.7385], ["Ti", 0.347, 0.0178, 0.6532], ["Ti", 0.8958, 0.2739, 0.7716], ["O", 0.2072, 0.8306, 0.8247], ["Ti", 0.0831, 0.1699, 0.6619], ["B", 0.3719, 0.2628, 0.6872], ["B", 0.821, 0.1824, 0.6676], ["B", 0.3647, 0.4544, 0.8438], ["O", 0.1783, 0.1213, 0.8012], ["O", 0.4948, 0.7663, 0.8533], ["O", 0.468, 0.4603, 0.8618], ["B", 0.2264, 0.8982, 0.7072], ["Ti", 0.3721, 0.7574, 0.8811], ["N", 0.1838, 0.8018, 0.9621], ["Ti", 0.7261, 0.6239, 0.6904], ["Ti", 0.8396, 0.512, 0.9348], ["O", 0.3055, 0.621, 0.6384], ["O", 0.3444, 0.2063, 0.9617], ["O", 0.6633, 0.3054, 0.6395], ["Ti", 0.4765, 0.7891, 0.7159], ["O", 0.8512, 0.6391, 0.9592], ["O", 0.6746, 0.497, 0.9098], ["N", 0.9858, 0.4772, 0.9593], ["Ti", 0.38, 0.6083, 0.782], ["B", 0.5893, 0.3475, 0.6582], ["O", 0.721, 0.4737, 0.8449], ["N", 0.5177, 0.0469, 0.6386], ["Ti", 0.8282, 0.5058, 0.8126], ["B", 0.7131, 0.8418, 0.6982], ["Ti", 0.3801, 0.0829, 0.8881], ["O", 0.7881, 0.1687, 0.6373], ["O", 0.4405, 0.3493, 0.7089], ["B", 0.0954, 0.5712, 0.8949], ["O", 0.2908, 0.0816, 0.8562], ["N", 0.219, 0.9004, 0.737], ["B", 0.6504, 0.1626, 0.6484], ["O", 0.9995, 0.8169, 0.842], ["O", 0.1844, 0.646, 0.8731], ["Ti", 0.6609, 0.2005, 0.9387], ["O", 0.387, 0.4842, 0.8154], ["O", 0.3632, 0.7566, 0.6877], ["N", 0.8091, 0.1694, 0.9585], ["N", 0.6707, 0.3473, 0.9585], ["Ti", 0.3977, 0.0363, 0.7533], ["O", 0.2622, 0.0905, 0.632], ["O", 0.1336, 0.741, 0.7779], ["O", 0.6033, 0.7095, 0.7064], ["Ti", 0.2338, 0.501, 0.7095], ["B", 0.0479, 0.107, 0.7964], ["Ti", 0.5448, 0.3451, 0.7392], ["O", 0.9996, 0.6088, 0.828], ["B", 0.6216, 0.7819, 0.8466], ["Ti", 0.3844, 0.3212, 0.7882], ["O", 0.2299, 0.8331, 0.6378], ["Ti", 0.7454, 0.9129, 0.7839], ["O", 0.6858, 0.9457, 0.7065], ["O", 0.3332, 0.4996, 0.6779], ["O", 0.0538, 0.0252, 0.96], ["Ti", 0.6988, 0.6398, 0.7628], ["Ti", 0.5057, 0.3713, 0.9346], ["O", 0.3062, 0.772, 0.9204], ["B", 0.9998, 0.689, 0.7068], ["O", 0.6998, 0.1752, 0.6778], ["O", 0.4048, 0.6253, 0.9003], ["O", 0.2327, 0.1909, 0.6835], ["O", 0.5186, 0.495, 0.9606], ["B", 0.3709, 0.5509, 0.6511], ["O", 0.274, 0.4004, 0.7697], ["O", 0.1484, 0.3012, 0.6355], ["N", 0.8708, 0.2498, 0.7299], ["B", 0.0671, 0.7497, 0.8322], ["O", 0.4967, 0.0244, 0.959], ["Ti", 0.1852, 0.1833, 0.9421]]}, "definitions": "The barrier for holes is the channel's valence edge less the insulator's, and that for electrons is the insulator's conduction edge less the channel's. By our own rule, the glass's valence edge passes over one filled level for every 20 anions, which in oxides usually puts it 0.2 to 0.7 eV under the highest, and with nitrogen can put it further. Its conduction edge passes over up to as many empty levels that are spread over fewer than ten atoms.", "run_times": ["r²SCAN and HSE06 on the channel's crystal (4 atoms): 11 s on 16 vCPUs (Intel Xeon).", "melt, quench and vibrations of the glass with PET-MAD, 6 runs (119 atoms): 1,343 to 1,456 s each on 4 vCPUs (Intel Xeon).", "r²SCAN relaxation of the glass in the DFT code, 6 runs (119 atoms): 259 to 943 s each on 16 vCPUs (AMD EPYC, Intel Xeon).", "levels of the glass in the DFT code, once with HSE06 and twice with dielectric-dependent PBE0, 6 runs (119 atoms): 403 to 967 s each on 16 vCPUs (AMD EPYC, Intel Xeon).", "melt and quench of the insulator on the channel with PET-MAD, 10 runs (300 atoms): 793 to 1,787 s each on 16 vCPUs (AMD EPYC, Intel Xeon).", "r²SCAN relaxation of the stack in the DFT code, 10 runs (390 atoms): 435 to 872 s each on 16 vCPUs (AMD EPYC, Intel Xeon)."]}